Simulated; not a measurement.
{"material": "amorphous SiO₂/largely crystalline HfO₂ with an oxide layer of 50% Ca and 50% Pb", "family": "dipole layers between amorphous silica and largely crystalline hafnia", "design": {"dopant": "Ca", "codopant": "Pb", "share": 50}, "added_cations_1e14_per_cm2": {"Ca": 3.63, "Pb": 3.63}, "method": "Learned potentials made this structure. NEP89 quenched the two films, and PET-MAD relaxed them, and then, with every mass set to 25 u, melted the middle of the stack at 5000 K, held it at 3200 K for 4.5 ps, cooled it to 1400 K in 9 ps and then to 100 K, and relaxed it. r²SCAN at 500 eV (PAW, Γ point, dipole correction) then relaxed it for up to 12 steps, towards 0.12 eV/Å. Atoms tagged 0 stayed where the potentials put them, and those tagged 2 moved as one body. The undoped stacks' and crystalline oxides' values were calculated beforehand in the DFT code, with the same PAW files. A threshold shift is the vacuum step of a blank, which is the same stack with a layer of HfO₂, less this stack's.", "check_against_measurements": "This method missed its check: for six elements, differences between mean shifts were 0.32 V off, where 0.25 was allowed and predicting no change gives 0.44. That supports a large change's direction, and not its size. The other quantities are unchecked. No measured shift was compared for Ca. No measured shift was compared for Pb.", "limits": "There is no silicon channel, gate metal or fixed charge, and the layer was put at the interface by hand. The potentials have no explicit long-range electrostatics. PET-MAD's energies favour large dipoles more than r²SCAN's do, so it probably exaggerates differences between layers. The slab's free faces can set its gap. The melt's height is fixed by an assumed volume for each oxide, which the added thickness mostly repeats.", "note": "This is one small glass. Its step scatters from glass to glass by 0.6 to 1.2 V, depending on the layer, so only the mean of many is a prediction. A state's shares are as the DFT code divides it among the atoms, and another division would give other shares.", "zero_of_the_shifts": "The blank only adds HfO₂ to HfO₂, which should shift nothing, yet its vacuum step lies 0.26 ± 0.05 V from that of the stack with no layer, for an unknown cause. So the zero of these shifts is unsure by about that much, and those from the blank were mostly more negative than the measured ones.", "threshold_shift_of_all_cells_V": {"mean": -0.841, "standard_error": 0.073, "cells": 128, "mean_from_the_stack_with_no_layer": -0.576}, "r2SCAN": {"vacuum_step_hafnia_less_silica_eV": -1.474, "slab_gap_eV": 2.905, "highest_filled_state_shares": {"O": 0.92, "Si": 0.02, "Hf": 0.0, "Pb": 0.05, "Ca": 0.01}, "lowest_empty_state_shares": {"O": 0.37, "Si": 0.01, "Hf": 0.05, "Pb": 0.56, "Ca": 0.01}, "threshold_shift_V": -0.153, "largest_force_left_eV_per_angstrom": 0.105, "dopants": {"Ca": {"effective_coordination_number": 4.67, "oxygen_bond_angstrom": 2.338, "share_of_its_oxygens_on_Si": 0.33, "share_of_its_oxygens_on_Hf": 0.72}, "Pb": {"effective_coordination_number": 3.6, "oxygen_bond_angstrom": 2.352, "share_of_its_oxygens_on_Si": 0.54, "share_of_its_oxygens_on_Hf": 0.54}}, "Si_O_Si_bridges": 44, "oxygens_on_one_Si": 9, "O_O_bonds": 0}, "structure_from_the_learned_potentials": {"cell_angstrom": [10.5, 10.5, 29.0], "elements": "O O O Si O Si Si Si O O O O O O Si O Si Si O O O O O O Si O Si O O Si Si Si O Si O O O Si Si O O O O O O O O Si O O O Si O Si O O O O O O Si O Si O Si O Si O Si O Si O O O O O O O Hf O O O O O O Hf Hf Hf O Hf O Hf O O Hf O O O O O O O O O O Hf O O Hf O O O O Hf O Hf Hf O O O O Hf O Hf O O Hf O O O Hf Hf O O Hf Hf Hf Hf O Hf Hf O O Hf Pb Pb Ca Pb O O O O O Ca Pb Ca Ca O O O", "tags": "1010001111111110011110001100010101011111001110111010111000000010011100001121121121221222111112221212112112221122111122222121122111112122222122211111111111111111", "positions_angstrom": [[6.523, 7.659, 11.213], [4.009, 0.845, 5.732], [1.593, 1.081, 11.861], [4.506, 9.771, 5.847], [3.148, 3.468, 6.199], [2.521, 4.906, 6.795], [3.095, 4.97, 9.766], [9.309, 2.906, 9.183], [7.036, 1.871, 12.819], [7.206, 4.412, 12.238], [9.604, 1.458, 12.337], [0.364, 8.827, 12.84], [9.506, 5.413, 11.136], [1.56, 5.188, 10.249], [6.098, 3.069, 12.289], [4.399, 2.02, 8.092], [7.486, 9.611, 6.038], [4.296, 2.182, 9.778], [0.721, 3.605, 12.128], [3.718, 0.8, 10.374], [7.716, 9.974, 11.995], [7.993, 0.663, 5.897], [10.472, 0.589, 6.281], [8.596, 8.468, 5.624], [7.312, 9.07, 10.73], [7.012, 5.509, 9.914], [9.773, 7.464, 6.18], [3.448, 8.718, 5.135], [9.188, 4.302, 8.309], [3.002, 0.201, 11.73], [3.411, 1.947, 6.794], [8.06, 4.728, 10.85], [0.634, 7.739, 5.29], [0.413, 2.115, 11.537], [2.069, 1.305, 7.452], [2.597, 9.138, 11.416], [1.648, 6.663, 12.066], [8.193, 0.755, 12.905], [0.615, 5.283, 11.702], [8.237, 3.203, 10.336], [2.666, 6.396, 6.087], [0.243, 10.16, 8.677], [8.639, 8.783, 9.829], [3.277, 3.395, 10.061], [0.127, 5.523, 13.443], [9.349, 5.873, 6.107], [6.151, 9.764, 9.803], [1.26, 8.234, 11.68], [0.558, 8.038, 10.218], [8.902, 1.745, 8.175], [5.547, 2.662, 10.792], [9.834, 4.478, 6.82], [4.371, 5.853, 10.471], [7.618, 5.273, 16.432], [0.134, 2.378, 9.95], [1.863, 9.152, 6.976], [10.144, 7.732, 7.756], [6.03, 9.548, 5.265], [9.42, 3.087, 6.015], [0.948, 4.583, 6.969], [9.185, 1.55, 6.575], [3.348, 5.159, 8.153], [5.814, 6.578, 10.134], [7.209, 9.273, 7.601], [2.166, 7.961, 5.861], [3.839, 0.283, 13.066], [10.113, 8.69, 9.107], [5.138, 3.58, 13.472], [1.078, 0.036, 7.337], [4.611, 9.432, 7.444], [5.838, 8.989, 8.399], [5.655, 7.423, 8.787], [5.624, 1.576, 15.654], [0.795, 3.38, 17.932], [1.632, 4.328, 23.812], [8.583, 8.744, 18.839], [8.32, 0.532, 19.987], [4.071, 0.818, 23.862], [1.547, 2.645, 19.707], [4.781, 5.545, 15.663], [1.668, 2.581, 21.856], [8.396, 5.146, 19.357], [1.631, 0.828, 23.809], [6.884, 7.822, 23.813], [3.026, 1.334, 19.365], [5.509, 4.322, 22.339], [0.261, 4.324, 22.337], [8.177, 6.071, 23.437], [0.188, 4.154, 20.271], [10.258, 5.082, 18.506], [5.254, 0.5, 20.143], [2.851, 6.055, 19.895], [4.293, 3.14, 17.521], [4.074, 4.32, 23.863], [5.509, 0.82, 22.34], [9.322, 0.823, 23.865], [3.089, 3.999, 19.947], [1.67, 9.572, 21.855], [6.708, 10.189, 17.593], [9.325, 4.322, 23.862], [6.969, 3.792, 16.257], [1.343, 9.591, 18.887], [9.64, 2.575, 22.047], [9.226, 5.139, 16.754], [6.643, 2.319, 18.59], [8.175, 9.57, 23.438], [9.645, 9.576, 22.049], [4.392, 2.57, 22.049], [6.904, 9.732, 19.613], [10.29, 9.016, 16.603], [6.919, 6.073, 21.853], [9.643, 6.073, 22.043], [3.77, 8.982, 17.968], [4.555, 7.148, 16.898], [6.095, 7.869, 20.152], [9.819, 10.343, 18.77], [8.174, 2.572, 23.44], [4.394, 9.569, 22.047], [6.92, 9.567, 21.856], [6.884, 4.324, 23.809], [1.633, 7.821, 23.806], [4.778, 3.442, 15.58], [1.67, 6.069, 21.85], [7.208, 1.511, 16.922], [1.259, 6.368, 18.736], [4.394, 6.07, 22.046], [0.258, 0.826, 22.339], [4.512, 6.182, 18.705], [3.185, 7.897, 20.466], [5.728, 4.288, 20.233], [3.254, 9.722, 19.755], [4.73, 2.631, 19.307], [9.325, 7.821, 23.859], [0.292, 1.114, 20.162], [0.261, 7.822, 22.334], [5.512, 7.82, 22.34], [2.925, 6.07, 23.435], [2.924, 2.572, 23.438], [4.074, 7.82, 23.863], [6.566, 5.986, 19.558], [2.925, 9.569, 23.437], [6.917, 2.571, 21.856], [6.881, 0.821, 23.809], [1.728, 8.917, 17.018], [2.258, 5.76, 14.319], [5.826, 6.601, 13.873], [8.307, 2.784, 20.053], [9.075, 4.167, 14.049], [6.854, 6.343, 17.456], [8.447, 0.315, 14.432], [2.12, 10.465, 15.876], [9.192, 1.154, 17.399], [7.692, 6.026, 14.959], [7.951, 8.494, 16.588], [1.176, 2.282, 15.94], [0.09, 10.091, 14.477], [4.413, 10.294, 15.069], [5.628, 8.241, 15.596], [2.681, 7.346, 16.148], [2.782, 3.499, 15.206]]}, "structure_after_r2SCAN": {"cell_angstrom": [10.5, 10.5, 29.0], "elements": "O O O Si O Si Si Si O O O O O O Si O Si Si O O O O O O Si O Si O O Si Si Si O Si O O O Si Si O O O O O O O O Si O O O Si O Si O O O O O O Si O Si O Si O Si O Si O Si O O O O O O O Hf O O O O O O Hf Hf Hf O Hf O Hf O O Hf O O O O O O O O O O Hf O O Hf O O O O Hf O Hf Hf O O O O Hf O Hf O O Hf O O O Hf Hf O O Hf Hf Hf Hf O Hf Hf O O Hf Pb Pb Ca Pb O O O O O Ca Pb Ca Ca O O O", "tags": "1010001111111110011110001100010101011111001110111010111000000010011100001121121121221222111112221212112112221122111122222121122111112122222122211111111111111111", "positions_angstrom": [[6.575, 7.632, 11.168], [4.009, 0.845, 5.732], [1.636, 1.105, 11.896], [4.506, 9.771, 5.847], [3.148, 3.468, 6.199], [2.521, 4.906, 6.795], [3.125, 4.954, 9.766], [9.348, 2.898, 9.174], [7.1, 1.931, 12.705], [7.178, 4.461, 12.128], [9.65, 1.358, 12.332], [0.294, 8.855, 12.724], [9.526, 5.472, 11.131], [1.592, 5.148, 10.261], [6.131, 3.093, 12.146], [4.399, 2.02, 8.092], [7.486, 9.611, 6.038], [4.315, 2.173, 9.747], [0.64, 3.589, 12.092], [3.709, 0.8, 10.321], [7.692, 9.961, 11.997], [7.993, 0.663, 5.897], [10.472, 0.589, 6.281], [8.596, 8.468, 5.624], [7.321, 9.068, 10.712], [7.077, 5.519, 9.81], [9.773, 7.464, 6.18], [3.448, 8.718, 5.135], [9.188, 4.302, 8.309], [3.031, 0.207, 11.689], [3.411, 1.947, 6.794], [8.104, 4.764, 10.796], [0.634, 7.739, 5.29], [0.425, 2.088, 11.514], [2.069, 1.305, 7.452], [2.579, 9.169, 11.375], [1.655, 6.717, 11.971], [8.177, 0.76, 12.865], [0.637, 5.312, 11.687], [8.326, 3.219, 10.361], [2.666, 6.396, 6.087], [0.243, 10.16, 8.677], [8.648, 8.81, 9.818], [3.31, 3.386, 10.074], [0.268, 5.534, 13.411], [9.349, 5.873, 6.107], [6.146, 9.76, 9.805], [1.244, 8.262, 11.61], [0.578, 8.025, 10.146], [8.902, 1.745, 8.175], [5.628, 2.633, 10.652], [9.834, 4.478, 6.82], [4.426, 5.815, 10.454], [7.676, 5.336, 16.125], [0.167, 2.316, 9.918], [1.863, 9.152, 6.976], [10.144, 7.732, 7.756], [6.03, 9.548, 5.265], [9.42, 3.087, 6.015], [0.948, 4.583, 6.969], [9.185, 1.55, 6.575], [3.348, 5.159, 8.153], [5.858, 6.548, 10.095], [7.209, 9.273, 7.601], [2.166, 7.961, 5.861], [3.946, 0.277, 12.965], [10.108, 8.698, 9.087], [5.09, 3.581, 13.248], [1.078, 0.036, 7.337], [4.611, 9.432, 7.444], [5.838, 8.989, 8.399], [5.655, 7.423, 8.787], [5.704, 1.616, 15.353], [0.923, 3.408, 17.543], [1.703, 4.279, 23.419], [8.652, 8.698, 18.438], [8.414, 0.453, 19.642], [4.142, 0.77, 23.469], [1.65, 2.616, 19.319], [4.863, 5.559, 15.426], [1.738, 2.533, 21.462], [8.463, 5.106, 18.972], [1.702, 0.779, 23.415], [6.954, 7.774, 23.42], [3.107, 1.285, 19.035], [5.579, 4.274, 21.946], [0.331, 4.276, 21.943], [8.247, 6.022, 23.043], [0.241, 4.1, 19.882], [10.339, 5.06, 18.148], [5.345, 0.451, 19.771], [2.918, 6.009, 19.536], [4.299, 3.096, 17.24], [4.144, 4.272, 23.47], [5.579, 0.772, 21.946], [9.392, 0.775, 23.471], [3.161, 3.968, 19.645], [1.74, 9.524, 21.461], [6.811, 10.169, 17.186], [9.395, 4.274, 23.469], [7.027, 3.855, 15.949], [1.443, 9.554, 18.578], [9.71, 2.527, 21.653], [9.294, 5.149, 16.399], [6.719, 2.254, 18.2], [8.246, 9.522, 23.045], [9.716, 9.527, 21.656], [4.462, 2.522, 21.656], [7.009, 9.678, 19.213], [10.382, 9.128, 16.351], [6.989, 6.025, 21.46], [9.714, 6.025, 21.65], [3.886, 8.995, 17.642], [4.667, 7.177, 16.624], [6.163, 7.838, 19.775], [9.919, 10.302, 18.387], [8.244, 2.524, 23.046], [4.464, 9.521, 21.653], [6.99, 9.519, 21.462], [6.954, 4.276, 23.416], [1.704, 7.773, 23.413], [4.864, 3.467, 15.348], [1.74, 6.021, 21.457], [7.336, 1.467, 16.52], [1.31, 6.364, 18.402], [4.464, 6.022, 21.653], [0.328, 0.778, 21.946], [4.586, 6.138, 18.38], [3.275, 7.84, 20.124], [5.813, 4.233, 19.854], [3.343, 9.687, 19.453], [4.841, 2.561, 18.98], [9.396, 7.772, 23.466], [0.368, 1.1, 19.772], [0.331, 7.773, 21.941], [5.582, 7.772, 21.946], [2.995, 6.021, 23.042], [2.994, 2.524, 23.044], [4.144, 7.771, 23.47], [6.645, 5.943, 19.214], [2.995, 9.521, 23.044], [6.988, 2.523, 21.463], [6.951, 0.773, 23.416], [1.83, 8.936, 16.707], [2.496, 5.762, 14.096], [5.864, 6.641, 13.602], [8.422, 2.693, 19.631], [9.193, 4.18, 13.927], [6.925, 6.394, 17.147], [8.378, 0.352, 14.422], [2.211, 10.514, 15.615], [9.315, 1.226, 17.131], [7.765, 6.121, 14.679], [8.052, 8.509, 16.141], [1.268, 2.343, 15.565], [0.151, 10.252, 14.264], [4.524, 10.286, 14.966], [5.727, 8.256, 15.306], [2.786, 7.36, 15.863], [2.863, 3.571, 14.961]]}, "run_times": ["melt and quench of 2 cells with the learned potential PET-MAD, 64 runs (160 atoms): 2,418 to 5,605 s each on 4 vCPUs (AMD EPYC, Intel Xeon).", "r²SCAN relaxation, 128 runs (160 atoms): 101 to 1,026 s each on 16 vCPUs (AMD EPYC, Intel Xeon).", "HSE06 single point, 4 runs (160 atoms): 413 to 654 s each on 16 vCPUs (AMD EPYC)."]}